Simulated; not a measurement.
{"title": "Diffusion of Ti through ScAl, by Sc vacancies", "series": ["Guests in ScAl, on the Sc site", "Ti in intermetallic compounds, on a host atom's site"], "method": "Plane-wave PAW DFT in our DFT code, in a neutral periodic cell of the ideal crystal, of fixed size, at 0 K, with no zero-point energy or spin–orbit coupling. The learned potential PET-OMat-S 1.0 proposed starting structures, and gives none of the values. r²SCAN relaxed them with quicker settings: a 2×2×2 k-mesh, a smearing of 0.2 eV, coarser grids, larger cores for a host's late metals, and plane waves that fade out around 390 eV. r²SCAN's energies are single points at those structures, on a 5×5×5 mesh (interpolated from a coarser one) with that cutoff at 390 eV and a search for lower electronic and magnetic states, and are extrapolated from a smearing of 0.1 eV to none. PBEsol, RPBE and optB86b-vdW gave single points on the coarse mesh, with spin only where r²SCAN has moments and with those structures stretched to each one's own lattice, and take r²SCAN's correction for the mesh.", "search": "The potential found 7 forms and tried 48 paths between them. r²SCAN then made 8 relaxations, screened the saddles that could matter by single points, and made 2 climbing-image elastic bands, from bent starts. No saddle's vibrations were calculated. The search allows one vacancy, within 6.1 Å of the guest, and at most one host atom on a wrong site, so it leaves out clusters of vacancies. This is diffusion through the perfect lattice, while in a real film grain boundaries are often much faster.", "definitions": "The migration barrier is the highest saddle of the lowest path found on which the guest can travel without end, over the defect's lowest form. The pair has to travel as a whole, so the vacancy must also get round the guest, or leave it and come back. A binding energy is positive where the two attract. The activation energies are the highest saddle over the lone guest on its site, with and without the cost of making the vacancy, and hold at low temperature while few guests are paired. But where a vacancy costs less than the binding energy, most guests on these sites are paired in equilibrium, so the one with equilibrium vacancies counts from the pair, and equals the migration barrier. Clusters aren't allowed for. A guest that prefers another sort of site has to pay that difference too. A removed host atom goes to a reservoir at either of two limits. Each is where the host meets that pure element (hexagonal close-packed Sc; face-centred cubic Al) or, if that comes first, where the other element's vacancies cost nothing. Each method has its own limits, which are named as in r²SCAN. These are outer bounds, which ignore antisites, the host's other compounds and any that the guest would form. A relaxation volume is by how much the defect would swell a free crystal, and directions are on the conventional cell's three axes.", "known_errors": "Against measurements, the main method's activation energies with equilibrium vacancies, taken at a pure element's chemical potential or midway between the two and not at these records' narrower limits, were 51% off on average (2.25 eV, and at worst 101% too high, for Mo in MoSi₂) for 10 cases in TiC, ZrC, NbC, NiAl, MoSi₂, TiSi₂, CoSi₂ and TiN, and 9 were too high. That misses our mark for the values. The other functionals erred alike. The cell's size and the search's limits explain a part. The rest, which wasn't tested, is probably that real samples are off stoichiometry, and diffuse by clusters of defects or along boundaries. So diffusion in a real film may be many decades faster. The barrier wasn't checked apart from the other terms. In tests, a final mesh 1.6 times as dense moved 9 barriers by 0.01 eV on average (0.4% of their size, and 0.03 eV at most), and 21 vacancies' formation energies by 0.03 eV on average (1.4% of their size, and 0.13 eV at most). Cells of twice the size moved 14 barriers by 0.09 eV on average (3.0% of their size, and 0.39 eV at most), and 12 vacancies' formation energies by 0.07 eV on average (2.3% of their size, and 0.29 eV at most). VASP in our DFT code's place moved 7 barriers by 0.01 eV on average (0.3% of their size, and 0.02 eV at most), and 4 vacancies' formation energies by 0.01 eV on average (0.3% of their size, and 0.02 eV at most). The search can miss a lower path or form. Of 53 routes that a test searched again, twice as hard and with other potentials, 4 ended with a saddle or a resting form over 0.1 eV lower, and 2 with one that much higher, by up to 23% of the barrier. Binding energies are less sure in proportion. The denser mesh moved 7 of them by 0.03 eV on average (9% of their size, and 0.06 eV at most), and the larger cells moved 10 by 0.04 eV (10%, and 0.14 eV at most).", "doubts": ["Some of these results are doubtful; see the notes after them."], "host": {"name": "ScAl", "structure": "CsCl type", "space_group": "Pm-3m (221)", "r²SCAN lattice constants, Å": [3.371, 3.371, 3.371], "r²SCAN bulk modulus, GPa": 81, "supercell": "108 sites, at least 14.3 Å from their images", "formation energy, eV per atom": {"r²SCAN": -0.49, "PBEsol": -0.47, "RPBE": -0.43, "optB86b-vdW": -0.48}, "r²SCAN mean Bader charges, e": {"Sc": 1.28, "Al": -1.28}, "r²SCAN chemical potentials, in eV from the pure elements'": {"Sc-rich": {"Sc": 0.0, "Al": -0.98}, "Al-rich": {"Sc": -0.98, "Al": 0.0}}}, "values": {"migration barrier, eV": {"r²SCAN": 1.75, "PBEsol": 1.84, "RPBE": 1.53, "optB86b-vdW": 1.68}, "vacancy's formation energy, eV": {"against pure Sc": {"r²SCAN": 1.25, "PBEsol": 1.28, "RPBE": 1.04, "optB86b-vdW": 1.15}, "Sc-rich": {"r²SCAN": 1.25, "PBEsol": 1.28, "RPBE": 1.04, "optB86b-vdW": 1.15}, "Al-rich": {"r²SCAN": 0.26, "PBEsol": 0.35, "RPBE": 0.17, "optB86b-vdW": 0.2}}, "activation energy with equilibrium vacancies, eV": {"Sc-rich": {"r²SCAN": 2.86, "PBEsol": 3.0, "RPBE": 2.44, "optB86b-vdW": 2.71}, "Al-rich": {"r²SCAN": 1.88, "PBEsol": 2.06, "RPBE": 1.58, "optB86b-vdW": 1.75}}, "binding energy of the lowest pair, eV": {"r²SCAN": 0.13, "PBEsol": 0.13, "RPBE": 0.13, "optB86b-vdW": 0.12}, "activation energy at a fixed concentration of vacancies, eV": {"r²SCAN": 1.62, "PBEsol": 1.71, "RPBE": 1.4, "optB86b-vdW": 1.56}, "r²SCAN binding energy of a pair 5.84 Å apart, partly with the quicker settings, eV": -0.08, "the path's highest hop that moves the guest": {"in which": "the guest moves 3.54 Å", "its top over the lowest pair, eV": {"r²SCAN": 1.75, "PBEsol": 1.84, "RPBE": 1.53, "optB86b-vdW": 1.68}}, "directions": "That barrier is for travel in all three dimensions.", "agreement": "r²SCAN, PBEsol, RPBE and optB86b-vdW put the migration barrier from 1.53 to 1.84 eV, a spread of 18% of r²SCAN's value."}, "rates": {"about": "Each is log₁₀ of a rate in s⁻¹, as ν exp(−E/kT) with that functional's energy. ν is 3.7 THz, the frequency in a sine-shaped well of the limiting hop's r²SCAN height, length and mass. That leaves out the entropy and the number of equivalent hops, which can add two or more decades, and an error of 0.1 eV is 0.75 decades at 400 °C.", "one pair's passages over the highest saddle": {"100 °C": {"r²SCAN": -11.0, "PBEsol": -12.3, "RPBE": -8.1, "optB86b-vdW": -10.2}, "400 °C": {"r²SCAN": -0.5, "PBEsol": -1.2, "RPBE": 1.1, "optB86b-vdW": -0.0}, "800 °C": {"r²SCAN": 4.4, "PBEsol": 3.9, "RPBE": 5.4, "optB86b-vdW": 4.7}}}, "the lowest form, in r²SCAN": {"form": "The guest is on a site of Sc, 0.08 Å from its centre. Empty site: Sc (3.5 Å from the guest).", "guest's nearest atoms' distances, Å": {"Al": [2.8, 2.8, 2.8, 2.8, 2.82, 2.82, 2.82, 2.82], "Sc": [3.29, 3.29, 3.29, 3.29, 3.35]}, "guest's Bader charge, e": 0.79, "guest's Bader volume, Å³": 14.2, "guest's moment, μB": 0.28, "relaxation volume, Å³": -17.7, "atoms around the guest (x y z from it, Å)": "Al 1.63 1.63 -1.60; Al -1.63 1.63 -1.60; Al -1.63 -1.63 -1.60; Al 1.63 -1.63 -1.60; Al -1.44 -1.44 1.95; Al 1.45 1.44 1.95; Al 1.44 -1.44 1.95; Al -1.44 1.44 1.95; Sc -3.29 0.00 0.15; Sc 0.00 3.29 0.16; Sc 0.00 -3.29 0.16; Sc 3.29 0.00 0.15; Sc 0.00 0.00 -3.35"}, "the highest saddle, in r²SCAN": {"on a hop in which": "the guest moves 3.54 Å", "guest's nearest atoms' distances, Å": {"Al": [2.61, 2.61, 2.62, 2.62]}, "guest's Bader charge, e": 0.7, "guest's Bader volume, Å³": 16.2, "guest's moment, μB": 0.92, "relaxation volume, Å³": -7.2, "atoms around the guest (x y z from it, Å)": "Al 1.85 -1.84 0.00; Al -1.85 -1.84 0.00; Al -1.84 1.86 0.00; Al 1.84 1.86 0.00; Al 1.41 -1.39 -2.96; Al -1.40 -1.39 -2.96; Al 1.41 -1.39 2.96; Al -1.41 -1.39 2.96"}, "path": {"about": "Energies here are r²SCAN's with the quicker settings, over form A, which is the lowest with the final ones. These hops can be repeated without end, and each round advances the guest by 2.38 Å along [0 1 1] on average.", "forms": {"A": {"energy, eV": 0.0, "form": "The guest is on a site of Sc, 0.08 Å from its centre. Empty site: Sc (3.5 Å from the guest)."}, "B": {"energy, eV": 0.17, "form": "The guest is on a site of Sc, 0.14 Å from its centre. Empty site: Sc (4.6 Å from the guest)."}}, "hops": [{"from": "A", "to": "B", "in which": "an atom of Sc moves 3.61 Å", "top, eV": 1.49}, {"from": "B", "to": "A", "in which": "an atom of Sc moves 3.61 Å", "top, eV": 1.49}, {"from": "A", "to": "A", "in which": "the guest moves 3.54 Å", "top, eV": 1.68}]}, "notes_on_the_results": {"doubts": ["With the highest saddle the whole cell distorts (its far half by 0.17 Å), so that energy may depend much on the cell's size."]}, "run_times": ["r²SCAN relaxation of the perfect supercell, in our DFT code (108 atoms): 83 s on 16 vCPUs (AMD EPYC).", "r²SCAN single points at the full cutoff, on the fine mesh with a search for lower electronic states, and on the coarse mesh, in our DFT code, 6 runs (107 to 108 atoms): 26 to 33 s each on one H100.", "single points in PBEsol, RPBE, optB86b-vdW, in our DFT code, 4 runs (107 to 108 atoms): 11 to 68 s each on one H100.", "relaxations of a reference crystal or molecule in each functional, in our DFT code, 8 runs (1 to 2 atoms): 5 to 22 s each on 8 vCPUs (AMD EPYC, Intel Xeon).", "a search for forms and paths with the learned potential PET-OMat-S 1.0, which only proposes structures (107 atoms): 340 s on 8 vCPUs (Intel Xeon).", "a stretch of the search for the lowest path, which is many r²SCAN relaxations and elastic bands, in our DFT code (107 atoms): 224 s on one H100.", "a search for single sites' forms with the learned potential PET-OMat-S 1.0, which only proposes structures, 2 runs (107 to 108 atoms): 37 to 115 s each on 4 vCPUs (AMD EPYC, Intel Xeon).", "r²SCAN relaxations of one site, in our DFT code, 2 runs (107 to 108 atoms): 159 to 273 s each on 8 vCPUs (AMD EPYC, AMD EPYC 9755)."]}